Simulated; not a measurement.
{"formula": "NaTi2SbO6", "space_group": "P4mm", "property": "Bader charges", "method": {"name": "r²SCAN, with Bader's analysis of the density", "program": "our DFT code", "known_error": "In our tests on over 100 crystals, our DFT code's and VASP's mean charges of an element differed by 0.01 e in the median, and by about 0.3 e at most, in perchlorates, where our DFT code's match a calculation with all the electrons."}, "notes": ["Sites are numbered by element in the order of the structure's list, and are given only where an element's atoms differ by 0.05 e or more.", "A Bader charge is not an oxidation state: in a salt it's usually smaller, and in an alloy it also counts how the atoms share the space.", "Our own script averages the atoms' charges, and gives any maximum of the density on a bond between two like atoms of a non-metal or metalloid to those atoms.", "The values leave out spin–orbit coupling.", "The remaining notes are on the crystal's structure and ground state.", "The gap in r²SCAN is typically 20 to 30% too narrow, by our tests."], "structure": {"cell": {"a": 5.346, "c": 4.468}, "sites": [["Na", "1a", 0, 0, 0], ["Ti", "2c", 0.5, 0, 0.4485], ["Sb", "1b", 0.5, 0.5, 0.0743], ["O", "2c", 0.5, 0, 0.83], ["O", "4d", 0.2602, 0.2602, 0.3252]], "relaxed_in": "r²SCAN", "starting_structure": "a calculated one, made by putting other elements into a structure from the Materials Project or the Crystallography Open Database and relaxing it with the learned potential PET-OMat"}, "values": {"mean_charges_e": {"Na": 0.9, "Ti": 2.28, "Sb": 2.01, "O": -1.24}, "charges_of_unlike_sites_e": {"O1": -1.14, "O2": -1.3}, "mean_basin_volumes_Å3": {"Na": 9.0, "Ti": 7.4, "Sb": 17.3, "O": 14.4}}, "ground_state": {"method": "r²SCAN", "program": "our DFT code", "energy_above_hull_meV_per_atom": 43, "magnetic_order": "none"}, "run_times": {"this_property": ["Our DFT code, r²SCAN single point with Bader charges (10 atoms, 300 k-points): 16 s on 4 vCPUs (Intel Xeon)."]}}